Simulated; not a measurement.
{"formula": "AgAlSi3O8", "space_group": "P-1", "property": "band gap", "method": {"name": "HSE06, without phonons or spin–orbit coupling, but for the values that name the coupling", "program": "dft"}, "notes": ["Coordinates of k are in the reciprocal axes of the conventional cell."], "values": {"band_gap_eV": 4.85, "gap_type": "indirect", "valence_top_at": "zone-boundary point k = (0.5, 0, 0)", "conduction_bottom_at": "Γ", "least_direct_gap_eV": 4.98, "least_direct_gap_at": "Γ", "band_gap_with_spin_orbit_eV": 4.8}, "structure": {"cell": {"a": 7.18, "b": 7.504, "c": 7.762, "alpha": 114.36, "beta": 108.44, "gamma": 99.65}, "sites": [["Ag", "2i", 0.1583, 0.2852, 0.2653], ["Al", "2i", 0.2044, 0.8412, 0.1758], ["Si", "2i", 0.24, 0.1877, 0.8182], ["Si", "2i", 0.3094, 0.5874, 0.8043], ["Si", "2i", 0.3629, 0.8064, 0.5649], ["O", "2i", 0.0379, 0.1293, 0.8571], ["O", "2i", 0.1804, 0.703, 0.9202], ["O", "2i", 0.2264, 0.339, 0.7166], ["O", "2i", 0.262, 0.9798, 0.6606], ["O", "2i", 0.2812, 0.7174, 0.3182], ["O", "2i", 0.2783, 0.6095, 0.5969], ["O", "2i", 0.3855, 0.0952, 0.3071], ["O", "2i", 0.4433, 0.3113, 0.0425]], "relaxed_in": "r²SCAN", "starting_structure": "a calculated one from the Materials Project"}, "ground_state": {"method": "r²SCAN", "program": "dft", "energy_above_hull_meV_per_atom": 16, "band_gap_eV": 3.47, "magnetic_order": "none"}, "notes_on_the_results": {"notes": ["The gap with spin–orbit coupling is HSE06's, less the 0.05 eV that the coupling takes from the gap in r²SCAN on this structure."], "on_the_method": {"known_error": "In our tests on crystals other than halides to which it gave 4 to 6 eV, HSE06 missed 14 measured band gaps by 0.4 eV on average, nearly always too narrow, and 28 edges of absorption by as much, either way."}}, "run_times": {"this_property": ["HSE06 single point with band energies (26 atoms, 3×3×3 k-mesh, bands at 7 k-points): 36 s on 16 vCPUs (AMD EPYC).", "r²SCAN+SOC single point with band energies (26 atoms, 36 k-points, with a search for the band edges over many further k-points): 31 s on 16 vCPUs (AMD EPYC).", "Together these used 18 vCPU-minutes.", "Of these, the runs added for a study of the band edges with spin–orbit coupling (methods run: r²SCAN+SOC) used 8.3 vCPU-minutes.", "A calculation may also rest on runs that weren't added for it."]}}